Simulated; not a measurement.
{"formula": "Li3Y2NpS6", "space_group": "C2/m", "property": "effective masses", "method": {"name": "r²SCAN without spin–orbit coupling or phonons, as the bare bands' conductivity masses, averaged over each edge's carriers at 300 K", "program": "The DFT code and BoltzTraP2 26.3.1"}, "notes": ["A carrier's mass is the harmonic mean over directions.", "The distance to the next band is the least at one k-point, among the states within 0.1 eV of the edge.", "The moments are held in their order, which a real crystal may have lost at 300 K. Another order, even of nearly the same energy, can halve or double a heavy mass.", "Values are capped at 50 mₑ. A heavier mass is only rough, and the interpolation's noise can make it far too light.", "In reality an actinide's 5f bands are much changed by spin–orbit coupling and by correlation, which are left out, so the figures for any edge that is made of them are only a rough guide.", "The remaining notes are on the crystal's structure and ground state.", "A partly filled 5f shell has several states in r²SCAN, and a calculation can end in one that is up to 0.1 eV per atom above the lowest, with another gap and another ranking of the magnetic orders.", "The ground state's moments on neptunium are the spins alone, without the orbital moments that spin–orbit coupling brings. The real moments on neptunium, and their order, may be quite different, or they may vanish.", "r²SCAN puts the filled 5f levels of neptunium too high and the empty ones too low, so the real gap may be much wider than r²SCAN's.", "With spin–orbit coupling a gap in r²SCAN is usually too narrow, so it needn't be nearer the real one than the gap without.", "r²SCAN can choose the wrong magnetic order, or give one to a crystal that really has none."], "caution": "Some of these results are doubtful; see the notes after them.", "values": {"electron_mass_mₑ": 0.5, "electron_masses_by_direction_mₑ": {"at 3° from the normal to the ab plane": 0.6, "across that direction": 0.46}, "electron_density_of_states_mass_mₑ": 1.2, "effective_density_of_conduction_states_at_300_K_per_cm3": 3.4e+19, "distance_to_the_next_conduction_band_of_its_spin_eV": 0.44, "hole_mass_mₑ": 6.1, "hole_masses_by_direction_mₑ": {"along b": 2.8, "along a": 8.0, "normal to the ab plane": "over 50"}, "hole_density_of_states_mass_mₑ": 7.9, "effective_density_of_valence_states_at_300_K_per_cm3": 5.6e+20, "distance_to_the_next_valence_band_of_its_spin_eV": 0.0}, "structure": {"cell": {"a": 6.846, "b": 11.867, "c": 6.575, "beta": 110.23}, "sites": [["Li", "2a", 0, 0, 0], ["Li", "4g", 0, 0.3285, 0], ["Y", "4h", 0, 0.1663, 0.5], ["Np", "2d", 0, 0.5, 0.5], ["S", "4i", 0.2434, 0, 0.7512], ["S", "8j", 0.2468, 0.17, 0.2495]], "relaxed_in": "r²SCAN", "starting_structure": "a calculated one from the Alexandria database"}, "ground_state": {"method": "r²SCAN", "program": "dft", "energy_above_hull_meV_per_atom": 13, "magnetic_order": "antiferromagnetic"}, "notes_on_the_results": {"notes": ["Holes: 2.76 mₑ along b, 8.04 along a and 160 normal to the ab plane, with a harmonic mean of 6.08. Their density-of-states mass, with all bands and valleys, is 7.89 mₑ. At the edge's own wavevector, the next band of its spin lies 0.08 eV lower. Among the states within 0.1 eV of the edge, that vertical distance falls to zero.", "The gap of these bands, 1.07 eV, is well under HSE06's, 1.95, so their edges may be other states than the real ones, or have other shapes.", "The magnetic cell is twice as large as the crystal's primitive cell. That folds the bands, so the next band can be the same one, brought from another wavevector."], "on_the_method": {"known_error": "We have no test on magnets or on bands as narrow as its holes', whose masses depend strongly on the functional, and whose real carriers often hop as small polarons."}}, "run_times": {"this_property": ["r²SCAN single point with band energies, 7 runs (24 atoms, 96 k-points, spin-polarised): from 88 s (bands at 267 k-points) to 4.7 min (bands at 320 k-points) on 16 vCPUs, summing to 21 min.", "BoltzTraP2, band interpolation and Boltzmann transport (24 atoms, 14 bands, 797 irreducible k-points): 32 s on 4 vCPUs (AMD EPYC).", "Together these used 5.6 vCPU-hours."]}}